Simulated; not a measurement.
{"molecule": "MnCp(CO)2(NH3)", "what": "The cross section and rate for the ionisation of amminedicarbonyl(cyclopentadienyl)manganese by electrons, with its polarisability, in the gas", "formula": "C7H8MnNO2", "ligands": {"Cp": "cyclopentadienyl", "CO": "carbonyl", "NH3": "ammine"}, "about": "Each species is calculated as one molecule in vacuum, in its lowest form found. Molecules are chosen to fill series, and some have never been made.", "series": ["The ions of MnCp(CO)2L (L neutral), in the gas"], "method": {"structure": "The lowest form found of the neutral, a singlet, from starts that the learned potential OrbMol-v2 proposed. It was relaxed in ωB97X-D3(BJ), in PySCF.", "cross_section": "The binary-encounter-Bethe (BEB) model of Kim and Rudd (Phys. Rev. A 50, 3954), a formula with no fitted constant, on the binding and kinetic energies of Hartree–Fock orbitals from PySCF 2.15.1. Those are in def2-TZVP. The level with the largest share (65%) of the orbital that ωB97X-D3(BJ)'s ion lacks is moved to ωB97M-V's vertical ionisation energy, as is any that lies above that, and the others keep Hartree–Fock's energies, which are often too deep. The rates depend strongly on those levels, so they're rougher than the peak. It's the total over all the ions that a collision gives, but leaves out excitation followed by autoionisation. Orbitals of like energies are listed together. Atoms beyond Ne have that basis uncontracted, and SBKJC core potentials, after Huo and Kim (Chem. Phys. Lett. 319, 576). Ionisation from those cores is left out.", "on_G₀W₀'s_levels": "The same sum, on ωB97X-D3(BJ)'s orbitals in that basis, with their binding energies from PySCF's G₀W₀ (density-fitted, by analytic continuation), and with no level moved. Each estimates a band of the photoelectron spectrum, without spin–orbit coupling, though beyond about 20 eV a real band often breaks up into satellites. Levels that DFT puts deeper than 40 eV only keep DFT's energies, and are marked so. A level's make-up is Löwdin's, in the free atoms' orbitals.", "dipole_and_polarisability": "ωB97M-V without its VV10 term, in PySCF, with all electrons in x2c-TZVPPall and diffuse functions. The polarisability is the electronic part alone, from the dipole in small static fields."}, "checks_against_measurements": ["On 1 measured peak cross section of a transition metal's compound, BEB on Hartree–Fock's levels is off by 0.30 Å² (2.0%), but that is too few to judge. BEB on G₀W₀'s levels is off by 9.7%.", "The rates, and the cross sections away from the peak, aren't checked.", "On 23 measured first photoelectron bands of transition metals' compounds (mostly closed shells), G₀W₀ is off by a mean of 0.25 eV (2.6%) and at most 0.7 eV, which passes the limit of 5% that was set beforehand. Their deeper levels aren't checked.", "On 16 measured polarisabilities (of hydrides, halides, three metallocenes and OsO4), ωB97M-V is off by a mean of 0.31 Å³ (3.6%), which passes the limit of 6% that was set beforehand, as do its trends. It had no case like this one, so this counts as unchecked."], "vertical_ionisation_energy_eV": {"ωB97M-V": 6.42, "PBE0-D3(BJ)": 6.44, "r²SCAN-D4": 6.59, "B2GP-PLYP-D3(BJ)": 7.15}, "Hartree–Fock_orbitals_[binding_eV,kinetic_eV,electrons]": [[8.2, 79.7, 2], [8.6, 52.2, 2], [9.5, 63.2, 2], [10.3, 120.7, 2, "moved to the ionisation energy"], [10.6, 138.8, 2], [13.7, 38.3, 2], [14.1, 37.6, 4], [14.3, 43.5, 2], [14.9, 35.9, 4], [15.6, 56.7, 2], [16.4, 53.1, 6], [16.7, 51.2, 2], [17.6, 47.2, 2], [18.8, 36.1, 4], [19.2, 29.4, 2], [20.0, 36.2, 4], [20.9, 69.3, 2], [21.3, 63.5, 2], [26.0, 41.3, 4], [31.7, 38.8, 2], [32.8, 49.0, 2], [39.8, 76.8, 4], [66.1, 93.1, 6], [103.8, 50.9, 2], [306.3, 436.0, 14], [424.5, 601.8, 2], [560.9, 794.4, 4]], "BEB_cross_section_Å²": {"8 eV": 0.209, "10 eV": 0.902, "12 eV": 1.87, "15 eV": 3.35, "20 eV": 7.14, "30 eV": 14.0, "50 eV": 20.4, "70 eV": 22.4, "100 eV": 22.5, "200 eV": 18.9, "500 eV": 11.7, "1000 eV": 7.23}, "its_peak": {"eV": 86, "Å²": 22.7}, "BEB_rate_coefficient_for_Maxwellian_electrons_m³_per_s": {"kT = 2 eV": {"value": 1.1e-15, "with_the_methods'_highest_and_lowest_ionisation_energies": [8.9e-16, 1.1e-15]}, "kT = 3 eV": {"value": 5.9e-15, "with_the_methods'_highest_and_lowest_ionisation_energies": [5.3e-15, 5.9e-15]}, "kT = 5 eV": {"value": 3e-14, "with_the_methods'_highest_and_lowest_ionisation_energies": [2.9e-14, 3e-14]}, "kT = 10 eV": {"value": 1.5e-13, "with_the_methods'_highest_and_lowest_ionisation_energies": [1.4e-13, 1.5e-13]}}, "on_G₀W₀'s_levels": {"G₀W₀_levels_[binding_eV,kinetic_eV,electrons,make-up]": [[6.6, 118.3, 2, "69% Mn 3d, 21% C 2p"], [6.9, 109.9, 2, "63% Mn 3d, 20% C 2p"], [7.2, 129.1, 2, "76% Mn 3d"], [9.1, 51.2, 4, "76% C 2p"], [12.6, 45.5, 2, "60% N 2p, 23% C 2p"], [12.7, 42.4, 2, "66% C 2p"], [13.0, 38.8, 4, "71% C 2p"], [13.2, 53.7, 2, "41% C 2p, 21% C 2s"], [13.8, 37.3, 2, "65% C 2p, 25% H 1s"], [13.8, 47.6, 2, "48% C 2p"], [14.4, 53.4, 6, "62% O 2p, 31% C 2p"], [14.6, 50.2, 2, "56% O 2p, 37% C 2p"], [14.9, 47.8, 2, "36% C 2p, 33% O 2p"], [17.6, 29.5, 2, "48% C 2p, 28% H 1s"], [17.6, 37.2, 2, "53% N 2p, 30% H 1s"], [17.6, 44.9, 2, "49% N 2p, 25% H 1s"], [17.6, 61.8, 2, "39% O 2p"], [17.9, 44.4, 2, "36% C 2p, 24% C 2s"], [18.0, 38.6, 2, "46% C 2p, 25% C 2s"], [18.0, 51.5, 2, "26% C 2s, 24% C 2p"], [22.5, 42.4, 4, "55% C 2s, 30% C 2p"], [26.9, 39.7, 2, "61% C 2s, 24% C 2p"], [28.9, 49.9, 2, "59% N 2s, 34% H 1s"], [33.1, 77.8, 4, "58% O 2s"], [57.0, 92.8, 6, "98% Mn 3p", "DFT's"], [89.6, 50.7, 2, "95% Mn 3s", "DFT's"], [280.3, 435.4, 14, "99% C 1s", "DFT's"], [393.5, 601.4, 2, "100% N 1s", "DFT's"], [523.9, 793.7, 4, "100% O 1s", "DFT's"]], "BEB_cross_section_Å²": {"8 eV": 0.396, "10 eV": 1.31, "12 eV": 2.42, "15 eV": 4.69, "20 eV": 9.78, "30 eV": 17.6, "50 eV": 24.6, "70 eV": 26.5, "100 eV": 26.4, "200 eV": 21.9, "500 eV": 13.4, "1000 eV": 8.26}, "its_peak": {"eV": 82, "Å²": 26.7}, "BEB_rate_coefficient_for_Maxwellian_electrons_m³_per_s": {"kT = 2 eV": 1.5e-15, "kT = 3 eV": 8.1e-15, "kT = 5 eV": 4.1e-14, "kT = 10 eV": 1.9e-13}, "agreement": "Its first level, at 6.56 eV, is 2% above ωB97M-V's vertical ionisation energy. Its peak is 18% above that on Hartree–Fock's levels, and its rate at kT = 3 eV is 38% above theirs."}, "in_ωB97M-V": {"dipole_moment_D": 4.75, "mean_polarisability_Å³": 17.6}, "atoms_in_ωB97X-D3(BJ)_Å": "Mn 0.000 0.000 0.000; C 0.449 2.078 0.344; C 0.644 1.368 1.556; C -0.575 0.748 1.936; C -1.553 1.091 0.942; C -0.925 1.906 -0.033; H 1.193 2.674 -0.185; H 1.590 1.283 2.094; H -0.748 0.154 2.833; H -2.599 0.788 0.943; H -1.407 2.337 -0.910; C -0.996 -1.481 0.009; O -1.705 -2.393 0.033; C 0.149 0.013 -1.779; O 0.192 0.088 -2.931; N 1.800 -1.030 0.295; H 1.873 -1.371 1.248; H 2.598 -0.429 0.119; H 1.886 -1.833 -0.319", "run_times": ["ωB97X-D3(BJ) relaxations of a neutral species, with its vibrations, and its single points in four functionals and with spin–orbit coupling, and its ions at that structure, its Hartree–Fock orbitals and its dipole in small fields, in PySCF (19 atoms): 1,281 s on 16 vCPUs (Intel Xeon).", "ωB97X-D3(BJ) single points of a neutral and its cation, with the neutral's Hartree–Fock orbitals and G0W0 levels, in PySCF (19 atoms): 275 s on 16 vCPUs (AMD EPYC)."]}